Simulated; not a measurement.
{"formula": "Cs2RbCaF5", "space_group": "Immm", "property": "refractive index and optical absorption", "method": {"name": "r²SCAN by independent particles, moved to HSE06's gap, without excitons, local fields, phonons or spin–orbit coupling", "program": "dft", "known_error": "In our tests on 54 crystals with direct gaps over 1.2 eV, it missed the refractive index measured below the gap by 3% on average, while Abbe numbers were about a quarter too high, and absorption near the edge was often only half the measured."}, "notes": ["The onsets rest on HSE06's gap, which is too narrow in such halides, and leave out excitons, which lower a real edge and so take back part of that error. In our tests on five, that gap lay from 1.5 eV under the measured edge of absorption to 0.3 above it.", "The remaining notes are on the crystal's structure and ground state.", "The gap of a halide in r²SCAN is typically 25 to 35% too narrow, by our tests."], "structure": {"cell": {"a": 4.399, "b": 6.54, "c": 13.988}, "sites": [["Cs", "4i", 0, 0, 0.2844], ["Rb", "2b", 0, 0.5, 0.5], ["Ca", "2d", 0.5, 0, 0.5], ["F", "2c", 0.5, 0.5, 0], ["F", "8l", 0, 0.2588, 0.1153]], "relaxed_in": "r²SCAN", "starting_structure": "a calculated one from the Alexandria database"}, "values": {"refractive_index_at_long_wavelengths": 1.48, "electronic_permittivity": 2.18, "refractive_index_at_589_nm": 1.48, "refractive_index_at_589_nm_by_polarisation": {"along a": 1.49, "along b": 1.48, "along c": 1.48}, "birefringence_at_long_wavelengths": 0.007, "birefringence_at_589_nm": 0.008, "abbe_number": 82, "onset_of_direct_absorption_at_1_per_μm_eV": 7.6, "onset_above_band_gap_eV": 0.15, "onset_of_direct_absorption_at_10_per_μm_eV": 8.67, "direct_absorption_at_589_nm_per_μm": 0, "efficiency_of_an_ideal_solar_cell_0.5_μm_thick_by_direct_absorption_percent": 0.0}, "ground_state": {"method": "r²SCAN", "program": "dft", "energy_above_hull_meV_per_atom": 49, "magnetic_order": "none"}, "notes_on_the_results": {"notes": ["Every transition is moved up by 1.18 eV, which makes the least direct gap 7.45 eV, as in HSE06. That is also its band gap.", "The transition across r²SCAN's least direct gap, at Γ, is forbidden or nearly so: its Kane energy 2|p|²/m is under 0.01 eV. The first transition at that point whose mean Kane energy is 1 eV or more lies 0.09 eV higher.", "Some polarisation reaches 1 per μm at 7.54 eV, and at 7.82 eV all of them do, a spread of 0.28 eV. By axis, it is first reached at 7.82 eV along a, 7.54 eV along b and 7.59 eV along c.", "Up to 14 eV, the mean ε₂, smoothed by 0.1 eV, has peaks of 0.66 at 9.1 eV and 2.4 at 11.2 eV."]}, "run_times": {"this_property": ["HSE06 single point with band energies (9 atoms, 36 k-points, bands at 3 k-points): 13 s on 16 vCPUs (Intel Xeon).", "r²SCAN single point with independent-particle optics (9 atoms, 96 k-points, 48-point k-mesh for the optics, 83 bands, k·p interpolation between the k-points): 65 s on 4 vCPUs (Intel Xeon).", "r²SCAN single point with independent-particle optics (9 atoms, 96 k-points, 1 k-point for the optics, 30 empty bands): 16 s on 4 vCPUs (Intel Xeon).", "Together these used 8.9 vCPU-minutes."]}}